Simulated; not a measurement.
{"material": "amorphous Si₂N₂O", "defect": "interstitial Ni", "method": "These results are calculated by density functional theory, in the hybrid HSE06 unless a key names another functional. The film is modelled by 6 periodic cells, with no surface, which were chosen from 32 for a low energy, a wide gap and few dangling bonds. First the learned potential PET-MAD-S 1.6 quenched 1 from the melt at about 60 K/ps, with springs to keep hot anions from pairing; learned NEP potentials quenched 5 from the melt at about 4 K/ps and a chosen density, with springs against gas molecules, and the learned PET-MAD-S 1.6 annealed those. r²SCAN then aged each by keeping whichever of over 100 local disturbances lowered it, and r²SCAN+rVV10 relaxed it to zero stress. Plain r²SCAN then relaxed its atoms once more. Each site is a random hollow of a cell. The film only relaxes about the defect, and isn't melted or annealed with it, so an impurity that was there during growth may be bonded otherwise. The search can move the defect by a bond or more, and to another place at each charge. Our plane-wave PAW DFT code relaxed each charge at fixed volume and spin, first in r²SCAN (500 eV) from distorted starts and from the neighbouring charges' structures, and then in HSE06 (450 eV) from the best of those, at the k-point (¼, ¼, ¼), with Γ too for the band edges. Spin–orbit coupling and zero-point motion are left out. Charged cells have Kumagai and Oba's correction, and vertical levels that of Gake et al., both in our own code, with the film's dielectric constants from perturbation theory in r²SCAN, at Γ in one to three of its cells.", "known_error": "In our tests, mostly on vacancies, H and main-group guests in oxides and nitrides, a site's thermodynamic level in HSE06 moved by 0.05 eV in VASP at the same structures (root mean square), by 0.2 in a cell four times as large, and by 0.2 with 60% more starts, which moved a mean of six sites by 0.1. Most hardly moved, and a few by 1 eV or more. Those starts moved HSE06's vertical levels by 0.4 eV, and formation energies in both HSE06 and r²SCAN by 0.2, apart from two sites in Si₃N₄. Where we compared them, HSE06's gaps of such cells lay from about 1.5 eV under measured ones (SiO₂ and AlN) to about 1 over (Nb₂O₅), so whether a level near an edge is in a real film's gap isn't settled.", "check_against_measurements": "We found no measured level of an identified defect in an amorphous nitride. In HSE06, eleven vertical levels in amorphous oxides were 0.9 eV from measured absorption, photoemission and detrapping energies (root mean square), which misses our bar of 0.6, though an absorption also has the attraction that these leave out. The error in a change was 1.2 eV, against 2.1 for predicting none. HSE06's thermodynamic levels in two silicate glasses failed against redox potentials in melts: under 80% of pairs were in order, and changes were worse than predicting none. A melt compensates each charge and these cells don't, and the errors follow the defect's charge, by about 1 eV for each unit.", "definitions": "A level is the Fermi level at which two relaxed charges are equal in energy, whatever barrier lies between them. A vertical level keeps the atoms of its first charge, and has no attraction between electron and hole. Each method's edges are its own highest filled and lowest empty levels of the same cell with nothing added. They can be tail states, and they and the film's own traps can lie on the miscoordinated atoms that a fast quench leaves. U is the level at which a charge gains an electron less that at which it loses one. It is given only at sites where every carrier is on or beside the defect, and the spin on the Ni changes in both steps with no bond between anions made or broken, so its mean needn't be the difference of the mean levels. A carrier counts as spread if under about half of it lies in a sphere of 15 atoms' volume. So small a cell can't hold a shallow, hydrogen-like state. A state with no unpaired electron is spin-restricted. Each method has its own state of each charge, which is the lowest that it found, except that one with a spread carrier has to be 0.7 eV lower to count, and one with a carrier trapped elsewhere 0.5 eV. Charges that weren't tried can be lower, as the film itself can trap further carriers. A bond is any contact within 0.45 Å of the covalent radii's sum that no third atom bridges at over 80°. Formation energies have the Fermi level at the method's own valence edge, and exchange atoms with fcc Ni. They leave out what the glass itself gained, where undoing the defect shows a gain. If the Ni held all the change, its formal valence would be the charge. An atom's spin or share is that in its Voronoi cell.", "charges_tried": ["+2", "+1", "0"], "charges_left_out_as_too_large_for_the_cell": ["+4", "+3"], "site": "5 of 6", "place_angstrom": [4.27, 6.95, 9.13], "the_host_cells_atoms_by_number_of_bonds_in_r2scan": {"N": {"2": 1, "3": 41, "4": 2}, "O": {"2": 22}, "Si": {"4": 43, "5": 1}}, "structure_before_relaxing_made_from_the_r2scan_host": {"lattice_angstrom": [[11.337, 0.254, -0.166], [0.25, 10.984, -0.148], [-0.163, -0.148, 10.613]], "positions_angstrom": {"N1": [8.77, 9.13, 2.86], "N2": [8.17, 6.69, 4.06], "N3": [2.21, 6.44, 2.21], "N4": [10.74, 3.15, 1.56], "N5": [10.92, 9.67, 0.27], "N6": [0.51, 2.91, 10.1], "N7": [9.17, 7.46, 9.51], "N8": [11.46, 5.09, 3.51], "N9": [9.17, 4.62, 10.14], "N10": [5.64, 9.97, 2.73], "N11": [2.77, 4.83, 10.33], "N12": [8.68, 7.69, 6.68], "N13": [3.48, 1.18, 2.65], "N14": [6.34, 8.63, 5.38], "N15": [10.79, 10.63, 2.88], "N16": [7.32, 0.22, 6.13], "N17": [9.13, 4.55, 5.44], "N18": [8.39, 0.29, 0.86], "N19": [7.36, 4.24, 8.06], "N20": [2.13, 9.41, 2.17], "N21": [6.39, 2.25, 1.66], "N22": [6.63, 4.73, 0.22], "N23": [3.69, 10.61, 0.24], "N24": [2.83, 3.4, 8.26], "N25": [6.66, 5.74, 5.85], "N26": [4.66, 9.15, 8.93], "N27": [-0.02, 8.02, 7.86], "N28": [7.24, 9.33, 8.19], "N29": [7.6, 2.59, 5.81], "N30": [10.2, 1.32, 5.37], "N31": [10.31, 1.21, 9.96], "N32": [4.44, 4.2, 2.03], "N33": [9.78, 2.94, 7.61], "N34": [3.45, 2.3, 0.21], "N35": [5.73, 0.41, 10.11], "N36": [-0.3, 5.66, 1.09], "N37": [4.19, 8.08, 0.94], "N38": [4.15, 10.43, 4.59], "N39": [1.0, 0.55, 1.45], "N40": [5.65, 1.64, 4.31], "N41": [7.08, 4.03, 3.27], "N42": [8.21, 1.09, 3.54], "N43": [3.41, 0.74, 8.56], "N44": [2.04, 3.66, 2.07], "O45": [8.64, 6.83, 1.38], "O46": [0.62, 1.98, 3.82], "O47": [2.84, 9.79, 6.75], "O48": [6.75, 6.8, 8.35], "O49": [4.02, 7.91, 3.65], "O50": [6.67, 9.06, 0.22], "O51": [5.06, 2.29, 6.97], "O52": [0.52, 1.46, 7.72], "O53": [2.27, 8.54, 9.3], "O54": [2.73, 1.44, 6.12], "O55": [5.36, 10.58, 6.89], "O56": [0.43, 7.13, 10.02], "O57": [11.25, 7.84, 2.88], "O58": [0.29, 3.57, 5.98], "O59": [11.05, 6.5, 5.73], "O60": [10.46, 8.98, 5.14], "O61": [1.41, 10.69, 4.75], "O62": [4.72, 5.31, 7.98], "O63": [9.66, 9.9, 8.8], "O64": [2.25, 6.2, 8.05], "O65": [7.69, 2.3, 9.94], "O66": [6.42, 7.59, 2.35], "Si67": [3.5, 2.73, 1.89], "Si68": [10.39, 7.86, 6.36], "Si69": [8.01, 7.57, 2.63], "Si70": [0.58, 3.35, 2.93], "Si71": [7.11, 1.43, 0.35], "Si72": [10.76, 5.04, 5.11], "Si73": [2.3, 3.22, 9.9], "Si74": [8.93, 10.81, 2.35], "Si75": [6.29, 5.47, 7.53], "Si76": [9.74, 10.73, 10.17], "Si77": [7.59, 3.95, 9.79], "Si78": [2.58, -0.01, 1.77], "Si79": [4.69, 0.44, 3.59], "Si80": [3.08, 7.94, 2.29], "Si81": [6.16, 4.05, 1.64], "Si82": [10.33, 8.99, 3.55], "Si83": [6.17, 1.63, 5.98], "Si84": [8.44, 3.68, 6.85], "Si85": [0.15, 1.75, 0.7], "Si86": [1.32, 7.36, 8.69], "Si87": [10.75, 4.36, 0.34], "Si88": [8.49, 1.17, 5.27], "Si89": [0.49, 6.15, 2.53], "Si90": [9.52, 6.41, 0.11], "Si91": [6.78, 9.85, 6.6], "Si92": [10.94, 2.48, 6.42], "Si93": [6.19, 9.74, 9.46], "Si94": [2.82, 10.85, 5.51], "Si95": [10.83, 2.22, 8.73], "Si96": [7.42, 7.27, 5.51], "Si97": [6.92, 2.29, 3.3], "Si98": [4.01, 0.77, 10.15], "Si99": [7.69, 5.04, 4.53], "Si100": [-0.05, 0.58, 4.32], "Si101": [3.54, 8.89, 10.19], "Si102": [3.5, 2.04, 7.45], "Si103": [8.02, 7.8, 8.29], "Si104": [5.09, 9.05, 4.19], "Si105": [0.59, 9.96, 1.65], "Si106": [10.56, 8.5, 9.36], "Si107": [3.0, 5.06, 1.48], "Si108": [4.04, 10.19, 7.76], "Si109": [3.27, 5.05, 8.63], "Si110": [5.71, 8.76, 1.49], "Ni111": [4.27, 6.95, 9.13]}}, "gap_in_hse06_ev": 4.71, "gap_in_r2scan_ev": 3.81, "levels": [{"charges": "+2/+1", "above_valence_edge_in_hse06_ev": 0.72, "below_conduction_edge_in_hse06_ev": 3.99, "above_valence_edge_in_r2scan_ev": 0.12}, {"charges": "+1/0", "above_valence_edge_in_hse06_ev": 2.7, "below_conduction_edge_in_hse06_ev": 2.01, "above_valence_edge_in_r2scan_ev": 1.69}], "vertical_levels": [{"from_charge": "+2", "to_charge": "+1", "above_valence_edge_in_hse06_ev": 2.01, "below_conduction_edge_in_hse06_ev": 2.7}, {"from_charge": "+1", "to_charge": "+2", "above_valence_edge_in_hse06_ev": -0.4, "below_conduction_edge_in_hse06_ev": 5.12, "notes_on_hse06": ["Here it lies within the valence band."]}, {"from_charge": "+1", "to_charge": "0", "above_valence_edge_in_hse06_ev": 4.25, "below_conduction_edge_in_hse06_ev": 0.46}, {"from_charge": "0", "to_charge": "+1", "above_valence_edge_in_hse06_ev": 0.48, "below_conduction_edge_in_hse06_ev": 4.23}], "u_by_charge_in_hse06_ev": {"+1": 1.98}, "states_in_hse06": [{"charge": "+2", "unpaired_electrons": 2, "carriers": "on or beside the defect", "lowest_of_the_charges_tried_at_fermi_levels": "below 0.72 eV", "formation_energy_in_r2scan_ev": -0.33, "correction_included_in_hse06_ev": 1.46, "bonds_of_the_added_Ni": "N at 1.94, O at 2.13, O at 2.17, O at 2.20, O at 2.23 Å", "atoms_with_most_spin": [{"atom": "Ni111", "spin": 1.76}], "unpaired_electrons_tried_in_either_method": [0, 2], "starts": {"HSE06": 2, "r²SCAN": 19}, "largest_force_ev_per_angstrom": 0.012, "relaxed_positions_of_atoms_that_moved_over_0.15_angstrom": {"O45": [8.53, 6.85, 1.22], "O48": [6.83, 6.72, 8.58], "O66": [6.42, 7.55, 2.17], "Ni111": [6.55, 6.59, 10.72]}}, {"charge": "+1", "unpaired_electrons": 1, "carriers": "on or beside the defect", "lowest_of_the_charges_tried_at_fermi_levels": "above 0.72 eV and below 2.70 eV", "formation_energy_in_r2scan_ev": -0.21, "correction_included_in_hse06_ev": 0.45, "bonds_of_the_added_Ni": "N at 1.95, N at 2.09, O at 2.24 Å", "atoms_with_most_spin": [{"atom": "Ni111", "spin": 0.98}], "unpaired_electrons_tried_in_either_method": [1, 3], "starts": {"HSE06": 2, "r²SCAN": 19}, "largest_force_ev_per_angstrom": 0.01, "relaxed_positions_of_atoms_that_moved_over_0.15_angstrom": {"Ni111": [5.36, 6.23, 11.2]}}, {"charge": "0", "unpaired_electrons": 0, "carriers": "on or beside the defect", "lowest_of_the_charges_tried_at_fermi_levels": "above 2.70 eV", "formation_energy_in_r2scan_ev": 1.48, "bonds_of_the_added_Ni": "N at 1.96, N at 1.99, Si at 2.16 Å", "unpaired_electrons_tried_in_either_method": [0, 2], "starts": {"HSE06": 1, "r²SCAN": 15}, "largest_force_ev_per_angstrom": 0.018, "relaxed_positions_of_atoms_that_moved_over_0.15_angstrom": {"N3": [2.31, 6.39, 2.09], "N4": [10.54, 3.15, 1.57], "N22": [6.43, 4.8, 0.29], "N31": [10.43, 1.26, 10.09], "N32": [4.3, 4.08, 2.04], "N44": [1.68, 3.18, 1.86], "O46": [0.41, 1.96, 3.88], "O65": [7.62, 2.42, 10.02], "Si67": [3.29, 2.71, 1.83], "Si70": [0.4, 3.28, 2.94], "Si81": [6.05, 3.98, 1.73], "Si85": [0.36, 1.93, 0.84], "Si107": [3.53, 5.41, 1.15], "Si110": [5.78, 8.9, 1.51], "Ni111": [5.18, 6.26, 11.12]}}]}